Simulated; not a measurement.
{"formula": "BaIrSbO6", "space_group": "P312", "property": "magnetic ground state among collinear orders", "method": {"name": "r²SCAN", "program": "dft", "known_error": "On insulators without a U in our tests, it told rightly whether a magnet has a net moment or is an antiferromagnet in 124 of 135, missed measured ordered moments by 0.4 μB on average, and gave an order to 9 of 22 that really have none. Its competing phases and elements may have used one too. Put on one zero, their energies agreed within 0.13 meV per atom in nine of ten, but about one magnetic run in fifty ended in another state."}, "notes": ["The moments are spins alone, and a site's is that within a sphere whose radius is about 0.4 of its atom's shortest bond. That holds only a third to three quarters of a 4d or 5d ion's spin.", "The values with spin–orbit coupling rest on a further run, with no atom moved and the spins started along c. All the others leave it out.", "The ground state's two gaps alone don't show whether spin–orbit coupling has inverted the bands.", "With spin–orbit coupling a gap in r²SCAN is usually too narrow, unless the bands are inverted, so it needn't be nearer the real one than the gap without.", "The magnetic orders were compared without spin–orbit coupling, which is strong on Ir, and can change which is lowest."], "caution": "Some of these results are doubtful; see the notes after them.", "values": {"magnetic_order": "antiferromagnetic", "kind_of_order_is_decided_in_this_method": true, "net_moment_μB_per_formula_unit": 0.0, "site_moments_μB": {"Ir": [0.85, -0.85], "O": [0.11, -0.11]}, "with_spin_orbit": {"sizes_of_spin_moments_μB": {"Ir": 0.81}}, "without_it_on_the_same_k_points": {"sizes_of_spin_moments_μB": {"Ir": 0.85}}, "list_of_orders": [{"order": "the ground state's order (spins opposed in none of the Ir–Ir pairs at 5.30 Å and all at 5.76 Å)", "energy_meV_per_magnetic_atom": -3.7}, {"order": "parallel spins", "energy_meV_per_magnetic_atom": 0}, {"order": "spins opposed in 2/3 of the Ir–Ir pairs at 5.30 Å and none at 5.76 Å", "energy_meV_per_magnetic_atom": 6.8}, {"order": "spins opposed in 2/3 of the Ir–Ir pairs at 5.30 Å and all at 5.76 Å", "energy_meV_per_magnetic_atom": 8.2}]}, "structure": {"cell": {"a": 5.304, "c": 5.761}, "sites": [["Ba", "1a", 0, 0, 0], ["Ir", "1d", "1/3", "2/3", 0.5], ["Sb", "1f", "2/3", "1/3", 0.5], ["O", "6l", 0.0047, 0.3886, 0.3073]], "relaxed_in": "r²SCAN", "starting_structure": "a calculated one from the Alexandria database"}, "ground_state": {"method": "r²SCAN", "program": "dft", "energy_above_hull_meV_per_atom": 39}, "notes_on_the_results": {"notes": ["By their coarse meshes of k-points, the list's energies can be several meV off.", "Spins are parallel out to 5.30 Å, and opposed in all of the Ir–Ir pairs at 5.76 Å and in all at 7.83 Å. The spins form alternating (001) layers, 5.8 Å apart.", "This is the lowest state found from five collinear starts. The list's distances and energies, per Ir, are from rougher runs with fewer k-points, on the structure relaxed from parallel spins. With the full k-points, and relaxed only where that promised a gain, this state lies 3.7 meV per Ir below parallel spins. Relaxing this order promised next to no gain, so its structure is the one to which the parallel start relaxed. The list leaves out the state without moments, which lies at +463.", "Without a U, the gap in r²SCAN of a compound with moments on an open d shell can be several times too narrow.", "By the formula's charges, its Ir has four 5d electrons, and in an octahedron spin–orbit coupling usually leaves such an ion with no moment (J = 0). So the real crystal may well have no moments on Ir, and no order of them. In our tests K₂OsBr₆ and Ba₂YIrO₆ kept their moments even with the coupling, though both are really non-magnetic (Warzanowski et al., doi:10.1103/PhysRevB.108.125120, 2023; and Hammerath et al., arXiv:1707.06027, 2017)."]}}